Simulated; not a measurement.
{"formula": "Cs2PbBr3F", "space_group": "Immm", "property": "band gap", "method": {"name": "HSE06, without phonons or spin–orbit coupling, but for the values that name the coupling", "program": "dft", "known_error": "In our tests on 56 compounds of Tl, Pb or Bi, HSE06 without spin–orbit coupling missed the measured gap by 0.5 eV on average, and was usually too wide."}, "notes": ["The change that spin–orbit coupling makes to the gap is from HSE06 made self-consistent with it.", "If this is a halide perovskite, its gap with the coupling is far too narrow: in our tests by 0.5 eV with germanium, and in static cubic cells by 1.1 to 2.1 with tin and 1.5 with lead.", "Coordinates of k are in the reciprocal axes of the conventional cell."], "values": {"band_gap_eV": 3.26, "gap_type": "direct", "valence_top_at": "zone-boundary point k = (0.5, 0.5, 0)", "conduction_bottom_at": "zone-boundary point k = (0.5, 0.5, 0)", "least_direct_gap_eV": 3.26, "band_gap_with_spin_orbit_eV": 2.53, "least_direct_gap_with_spin_orbit_eV": 2.53}, "structure": {"cell": {"a": 4.744, "b": 5.906, "c": 18.714}, "sites": [["Cs", "4i", 0, 0, 0.3539], ["Pb", "2a", 0, 0, 0], ["Br", "2d", 0.5, 0, 0.5], ["Br", "4i", 0, 0, 0.1636], ["F", "2b", 0, 0.5, 0.5]], "relaxed_in": "r²SCAN+rVV10", "starting_structure": "a calculated one from the Alexandria database"}, "ground_state": {"method": "r²SCAN+rVV10", "program": "dft", "energy_above_hull_meV_per_atom": 63, "band_gap_eV": 2.83, "band_gap_with_spin_orbit_eV": 2.08, "magnetic_order": "none"}, "run_times": {"this_property": ["HSE06 single point with band energies, 2 runs (7 atoms): 10 s (15 k-points, bands at 1 k-point) and 13 s (40 k-points, bands at 3 k-points) on 16 vCPUs (Intel Xeon).", "HSE06+SOC single point with band energies (7 atoms, 15 k-points, bands at 1 k-point): 36 s on 16 vCPUs (Intel Xeon).", "Together these used 16 vCPU-minutes."]}}